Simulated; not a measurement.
{"formula": "Y2Co5Ge4", "space_group": "Fmmm", "property": "Bader charges", "method": {"name": "r²SCAN, with Bader's analysis of the density", "program": "our DFT code", "known_error": "In our tests on over 100 crystals, our DFT code's and VASP's mean charges of an element differed by 0.01 e in the median, and by about 0.3 e at most, in perchlorates, where our DFT code's match a calculation with all the electrons."}, "notes": ["Sites are numbered by element in the order of the structure's list, and are given only where an element's atoms differ by 0.05 e or more.", "A Bader charge is not an oxidation state: in a salt it's usually smaller, and in an alloy it also counts how the atoms share the space.", "Our own script averages the atoms' charges, and gives any maximum of the density on a bond between two like atoms of a non-metal or metalloid to those atoms.", "Electrons between the atoms, as in an electride, count as an atom's unless the density has a maximum there.", "The remaining notes are on the crystal's structure and ground state.", "r²SCAN puts the magnetic metals Cr, Fe and Co too low in energy beside many of their compounds, so one that has been made can seem unstable, most of all where that element is among its competing phases.", "r²SCAN can give a metal moments that are too large, or that the real one lacks, and can choose the wrong order."], "caution": "The crystal's structure or ground state is in some doubt; see the notes after the results.", "values": {"mean_charges_e": {"Y": 1.73, "Co": -0.37, "Ge": -0.4}, "charges_of_unlike_sites_e": {"Co1": -0.45, "Co2": -0.24, "Co3": -0.46}, "mean_basin_volumes_Å3": {"Y": 15.6, "Co": 14.7, "Ge": 17.0}}, "structure": {"cell": {"a": 5.469, "b": 9.454, "c": 13.368}, "sites": [["Y", "8i", 0, 0, 0.3654], ["Co", "4a", 0, 0, 0], ["Co", "8e", 0.25, 0.25, 0], ["Co", "8f", 0.25, 0.25, 0.25], ["Ge", "16m", 0, 0.1472, 0.1349]], "relaxed_in": "r²SCAN", "starting_structure": "a calculated one from the Alexandria database"}, "ground_state": {"method": "r²SCAN", "program": "our DFT code", "energy_above_hull_meV_per_atom": 139, "magnetic_order": "antiferromagnetic", "kind_of_order_is_decided_in_this_method": false}, "notes_on_the_results": {"notes": ["The remaining notes are on the crystal's structure and ground state.", "The magnetic order is undecided, since the lowest states are too close to rank with confidence."]}, "run_times": {"this_property": ["Our DFT code, r²SCAN single point with Bader charges, with its SCF unconverged (22 atoms, 300 k-points, spin-polarised): 4.5 min on 16 vCPUs (AMD EPYC).", "Our DFT code, r²SCAN single point with Bader charges (22 atoms, 300 k-points, spin-polarised): 6.5 min on 32 vCPUs (AMD EPYC).", "Together these used 4.7 vCPU-hours."]}}